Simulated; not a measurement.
{"formula": "EuPd2Sn2", "space_group": "P4/nmm", "property": "Mössbauer parameters", "of": {"nucleus": "151Eu"}, "method": {"name": "r²SCAN", "program": "dft", "known_error": "In our tests its isomer shifts missed 26 measured ones by 1.3 mm/s on average, of a range of 14."}, "notes": ["The parameters are for atoms at rest. Velocities are for the γ ray of 21.54 keV. The coupling is eQVzz, for the ground level's tabulated quadrupole moment Q of +903 mb (Stone, IAEA, INDC(NDS)-0833, 2021).", "The isomer shift is against EuF₃, from the density at the nucleus by a straight line that is fitted to the measured shifts of 26 sites. It spreads the shifts of Eu(II) about half as widely again as they are measured. For Eu(III) it has held only in oxides and a fluoride. Beside Cl and Br, r²SCAN left that ion partly divalent, and its shift 4 mm/s too low. We haven't compared this nucleus's calculated couplings with measured ones.", "Spin–orbit coupling is left out, which can move the gradients at and beside Eu and Sn. In our tests it moved some heavy elements' by next to nothing, and Bi's in Bi₂Se₃ by over half.", "The gradients are those of the magnetic state, whose order, uneven filling of the orbitals or slight distortion can give a site a gradient or an asymmetry that the structure's symmetry forbids.", "In a metal, Eu that is really trivalent or of intermediate valence can come out too nearly divalent, with a shift that is several mm/s too low.", "The remaining notes are on the crystal's structure and ground state.", "r²SCAN puts Eu's filled 4f levels too high, which narrows the gap of a compound of divalent Eu or closes it, and its volume can be 5% too small.", "r²SCAN can choose the wrong magnetic order in a metal."], "caution": "The crystal's structure or ground state is in some doubt; see the notes after the results.", "structure": {"origin_choice": 2, "cell": {"a": 4.589, "c": 10.77}, "sites": [["Eu", "2c", 0.25, 0.25, 0.2452], ["Pd", "2a", 0.75, 0.25, 0], ["Pd", "2c", 0.25, 0.25, 0.6314], ["Sn", "2b", 0.75, 0.25, 0.5], ["Sn", "2c", 0.25, 0.25, 0.8756]], "relaxed_in": "r²SCAN", "starting_structure": "a calculated one from the Materials Project"}, "values": {"sites": {"Eu": {"isomer_shift_mm_per_s": -10.6, "quadrupole_coupling_mm_per_s": 3.8, "Vzz_1e21_V_per_m2": 3.03, "asymmetry": 0.06, "Vzz_axis": "along c"}}}, "ground_state": {"method": "r²SCAN", "program": "dft", "energy_above_hull_meV_per_atom": 0, "magnetic_order": "antiferromagnetic"}, "notes_on_the_results": {"notes": ["No hyperfine field is given, since in our tests at Eu and Gd its contact part was 3 to 8 times the whole measured field.", "The remaining notes are on the crystal's structure and ground state.", "Spin–orbit coupling takes the ground state's density of states at the Fermi level from 0.63 to 0.83 per eV per atom. So large a change may come from a sharp peak, and is then unreliable."]}, "run_times": {"this_property": ["r²SCAN single point with electric field gradients, 2 runs (20 atoms, spin-polarised): 53 s (192 k-points) and 65 s (392 k-points) on 16 vCPUs (AMD EPYC)."]}}